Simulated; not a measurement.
{"formula": "Hf4MnRu3", "space_group": "P4/mmm", "property": "Mössbauer parameters", "of": {"nucleus": "99Ru"}, "method": {"name": "r²SCAN", "program": "dft", "known_error": "In our tests its isomer shifts missed 11 measured ones by 0.06 mm/s on average, of a range of 1.9."}, "notes": ["The parameters are for atoms at rest. Velocities are for the γ ray of 89.4 keV. The coupling is eQVzz, for the excited level's tabulated quadrupole moment Q of +231 mb (Stone, IAEA, INDC(NDS)-0833, 2021). A site's number counts its element's sites in the structure's order.", "The hyperfine field rests on the calculated magnetic order, leaves out its orbital and dipolar parts, which can be as large, and isn't given as a value. In our tests on two oxides, with parallel spins, it was 0.9 and 2.9 times the measured one.", "The isomer shift is against Ru metal, from the density at the nucleus by a straight line that is fitted to the measured shifts of 11 sites. Four of those are complex ions, which we calculated in salts of our own choice. We haven't compared this nucleus's calculated couplings with measured ones.", "Spin–orbit coupling is left out, which can move the gradients at and beside Hf. In our tests it moved some heavy elements' by next to nothing, and Bi's in Bi₂Se₃ by over half.", "The gradients are those of the magnetic state, whose order, uneven filling of the orbitals or slight distortion can give a site a gradient or an asymmetry that the structure's symmetry forbids."], "caution": "The crystal's structure or ground state is in some doubt; see the notes after the results.", "values": {"sites": {"Ru1": {"isomer_shift_mm_per_s": -0.08, "quadrupole_coupling_mm_per_s": 0.0, "Vzz_1e21_V_per_m2": 0.057, "asymmetry": 0, "Vzz_axis": "along c", "contact_hyperfine_field_T": null}, "Ru2": {"isomer_shift_mm_per_s": -0.07, "quadrupole_coupling_mm_per_s": -0.04, "Vzz_1e21_V_per_m2": -0.47, "asymmetry": 0, "Vzz_axis": "along c", "contact_hyperfine_field_T": null}}, "mean_isomer_shift_mm_per_s": -0.07}, "structure": {"cell": {"a": 3.206, "c": 12.873}, "sites": [["Hf", "2g", 0, 0, 0.1198], ["Hf", "2g", 0, 0, 0.3731], ["Mn", "1c", 0.5, 0.5, 0], ["Ru", "1d", 0.5, 0.5, 0.5], ["Ru", "2h", 0.5, 0.5, 0.2498]], "relaxed_in": "r²SCAN", "starting_structure": "a guess, made by putting other elements into a known structure and scaling its cell"}, "ground_state": {"method": "r²SCAN", "program": "dft", "energy_above_hull_meV_per_atom": 37, "magnetic_order": "ferromagnetic", "kind_of_order_is_decided_in_this_method": false}, "notes_on_the_results": {"notes": ["At Ru1 the calculation gives a contact hyperfine field of −0.2 T, counted as positive along the crystal's net spin moment.", "At Ru2 the calculation gives a contact hyperfine field of −1.0 T, counted as positive along the crystal's net spin moment.", "By Löwdin's projections, Ru1's d orbitals hold 7.42 electrons, and dxy + dx²−y² − (dxz + dyz)/2 − dz² is 0.00, with z along the axis of Vzz; Ru2's d orbitals hold 7.43 electrons, and dxy + dx²−y² − (dxz + dyz)/2 − dz² is +0.02, with z along the axis of Vzz. These counts move charge from anions to cations, so they compare only between sites with like neighbours, and to about 0.03 electron. A positive imbalance makes Vzz more positive, but uneven p orbitals, which aren't counted, often outweigh it.", "The remaining notes are on the crystal's structure and ground state.", "The magnetic order is undecided, since the lowest states are too close to rank with confidence. DFT often gives a metal weak moments that the real one lacks, so this one's may not be real."]}, "run_times": {"this_property": ["r²SCAN single point with electric field gradients, 2 runs (8 atoms, spin-polarised): 65 s (1,452 k-points) and 4.0 min (3,240 k-points) on 16 vCPUs (Intel Xeon).", "r²SCAN single point (8 atoms, 676 k-points, spin-polarised): 3.0 min on 4 vCPUs (Intel Xeon).", "Together these used 94 vCPU-minutes."]}}